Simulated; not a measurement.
{"formula": "LaBiO4", "space_group": "P2_1/c", "property": "dielectric response", "method": {"name": "r²SCAN perturbation theory, at 0 K", "program": "dft", "known_error": "In our tests of r²SCAN on salts of Pb or Bi, without spin–orbit coupling, the static permittivity was typically 17% from the measured one and up to 68% (12 crystals), and no electronic permittivity under 10 was compared with a measurement."}, "notes": ["The indices and the reflectance, at normal incidence, hold well below the gap and above the vibrations, and the polarisability is by Clausius and Mossotti's relation. A single permittivity is a mean over directions, and the single index and the reflectance follow from the mean electronic permittivity. The principal indices are listed lowest first, and the birefringence is their spread.", "Tensors have x along a and y in the plane of a and b, and a Born tensor is that of the atom at its site's listed position, with a row for each direction of the field. An element's sites are numbered in the structure's order.", "The listed frequencies are harmonic, at Γ and transverse, with each degenerate set given once. Stability away from Γ wasn't calculated.", "The remaining notes are on the crystal's structure and ground state.", "The gap in r²SCAN is typically 20 to 30% too narrow, by our tests."], "caution": "Some of these results are doubtful; see the notes after them.", "structure": {"cell": {"a": 7.945, "b": 5.706, "c": 8.001, "beta": 99.07}, "sites": [["La", "4e", 0.1429, 0.2323, 0.3959], ["Bi", "4e", 0.3375, 0.7304, 0.191], ["O", "4e", 0.1169, 0.5146, 0.1681], ["O", "4e", 0.1631, 0.5036, 0.626], ["O", "4e", 0.3283, 0.6259, 0.9365], ["O", "4e", 0.4305, 0.0958, 0.8063]], "relaxed_in": "r²SCAN", "starting_structure": "a calculated one from the Alexandria database"}, "values": {"static_permittivity": 18.4, "electronic_permittivity": 5.4, "ionic_permittivity": 13.0, "refractive_index": 2.32, "principal_refractive_indices": [2.284, 2.305, 2.379], "birefringence": 0.095, "reflectance_below_the_gap": 0.158, "electronic_polarisability_Å3_per_formula_unit": 12.7, "static_permittivity_tensor": [[17.1, 0, 1.2], [0, 19.4, 0], [1.2, 0, 18.6]], "electronic_permittivity_tensor": [[5.28, 0, 0.15], [0, 5.31, 0], [0.15, 0, 5.6]], "born_charges_e": [{"site": "La", "mean": 4.34, "tensor": [[4.23, 0.38, -0.07], [-0.03, 4.61, 0.12], [-0.06, -0.05, 4.18]]}, {"site": "Bi", "mean": 5.09, "tensor": [[4.64, -0.53, 0.05], [0.58, 5.11, -0.37], [-0.03, 0.95, 5.51]]}, {"site": "O1", "mean": -2.57, "tensor": [[-2.98, 0.13, -0.22], [0, -2.48, 0.38], [-0.08, 0.3, -2.24]]}, {"site": "O2", "mean": -2.41, "tensor": [[-1.96, -0.36, -0.1], [-0.31, -2.62, -0.47], [-0.13, -0.46, -2.67]]}, {"site": "O3", "mean": -2.28, "tensor": [[-1.45, -0.45, 0.29], [-0.39, -2.08, -0.18], [0.24, 0, -3.29]]}, {"site": "O4", "mean": -2.17, "tensor": [[-2.48, -0.73, 0.05], [-0.57, -2.53, -0.43], [0.07, -0.47, -1.49]]}], "infrared_active_frequencies_cm-1": [93, 102, 110, 126, 135, 138, 150, 151, 159, 165, 166, 203, 210, 235, 244, 257, 277, 291, 326, 336, 358, 369, 378, 397, 437, 464, 495, 515, 566, 566, 590, 620, 644], "permittivity_that_each_adds": [0.15, 0.53, 1.62, 0.35, 0.01, 1.37, 0.0, 0.44, 0.0, 0.41, 0.04, 0.35, 0.43, 0.24, 0.64, 0.78, 0.03, 1.86, 0.83, 0.07, 0.97, 0.13, 0.36, 0.32, 0.29, 0.28, 0.0, 0.06, 0.11, 0.2, 0.05, 0.01, 0.01], "other_optical_frequencies_cm-1": [63, 70, 95, 101, 103, 115, 121, 126, 139, 140, 154, 180, 180, 217, 229, 240, 258, 274, 288, 308, 310, 336, 348, 362, 393, 396, 413, 439, 459, 468, 531, 550, 567, 571, 604, 632], "highest_polar_longitudinal_frequency_cm-1": 652}, "ground_state": {"method": "r²SCAN", "program": "dft", "energy_above_hull_meV_per_atom": 0, "magnetic_order": "none"}, "notes_on_the_results": {"notes": ["The k-mesh may be coarse for the vibrations. It wasn't refined further, since a small error in their forces would change the static permittivity by under 4%.", "The least direct gap is only 1.35 eV in r²SCAN, whose gaps are usually too narrow, and spin–orbit coupling is left out, so the electronic permittivity and the figures that follow from it may be far off.", "Of the 13.0 that the ions add to the mean permittivity, 1.86 comes from the vibration at 291 cm⁻¹ (kinetic energy 92% O), 1.62 from that at 110 cm⁻¹ (72% O and 19% La) and 1.37 from that at 138 cm⁻¹ (66% La, 19% O and 15% Bi). The lowest vibration that adds 0.1 or more is at 93 cm⁻¹ (88% La), and adds 0.15. The polar vibrations' mean frequency, weighted by what each adds and taken over inverse squares, is 174 cm⁻¹.", "The lowest optical vibration's kinetic energy is 51% La and 40% Bi, and the highest one's 98% O.", "The structure's symmetry forbids piezoelectricity."]}, "run_times": {"this_property": ["r²SCAN DFPT Γ-point phonons, permittivity and Born charges with their ground state (24 atoms, 72 k-points, further k-points of its own for the field's response): 3.2 min on 16 vCPUs (AMD EPYC)."]}}